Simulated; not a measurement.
{"material": "amorphous SiO₂/largely crystalline HfO₂ with an oxide layer of 75% Ti and 25% Mg", "family": "dipole layers between amorphous silica and largely crystalline hafnia", "design": {"dopant": "Mg", "codopant": "Ti", "share": 75}, "added_cations_1e14_per_cm2": {"Mg": 1.81, "Ti": 5.44}, "method": "Learned potentials made this structure. NEP89 quenched the two films, and PET-MAD relaxed them, and then, with every mass set to 25 u, melted the middle of the stack at 5000 K, held it at 3200 K for 4.5 ps, cooled it to 1400 K in 9 ps and then to 100 K, and relaxed it. r²SCAN at 500 eV (PAW, Γ point, dipole correction) then relaxed it for up to 12 steps, towards 0.12 eV/Å. Atoms tagged 0 stayed where the potentials put them, and those tagged 2 moved as one body. The undoped stacks' and crystalline oxides' values were calculated beforehand in the DFT code, with the same PAW files. A threshold shift is the vacuum step of a blank, which is the same stack with a layer of HfO₂, less this stack's.", "check_against_measurements": "This method missed its check: for six elements, differences between mean shifts were 0.32 V off, where 0.25 was allowed and predicting no change gives 0.44. That supports a large change's direction, and not its size. The other quantities are unchecked. Measured with Ti alone, in other stacks: about +0.25 V for 1 nm of its oxide (Maeng et al., Applied Physics Letters 96, 082905, 2010).", "limits": "There is no silicon channel, gate metal or fixed charge, and the layer was put at the interface by hand. The potentials have no explicit long-range electrostatics. PET-MAD's energies favour large dipoles more than r²SCAN's do, so it probably exaggerates differences between layers. The slab's free faces can set its gap. The melt's height is fixed by an assumed volume for each oxide, which the added thickness mostly repeats.", "note": "This is one small glass. Its step scatters from glass to glass by 0.6 to 1.2 V, depending on the layer, so only the mean of many is a prediction. A state's shares are as the DFT code divides it among the atoms, and another division would give other shares.", "zero_of_the_shifts": "The blank only adds HfO₂ to HfO₂, which should shift nothing, yet its vacuum step lies 0.26 ± 0.05 V from that of the stack with no layer, for an unknown cause. So the zero of these shifts is unsure by about that much, and those from the blank were mostly more negative than the measured ones. This layer's mean shift is negative from the blank and positive from the stack with no layer, so the calculation doesn't show which way it moves a threshold.", "threshold_shift_of_all_cells_V": {"mean": -0.209, "standard_error": 0.064, "cells": 125, "mean_from_the_stack_with_no_layer": 0.057}, "r2SCAN": {"vacuum_step_hafnia_less_silica_eV": -1.427, "slab_gap_eV": 3.463, "highest_filled_state_shares": {"Si": 0.04, "O": 0.94, "Hf": 0.0, "Mg": 0.02, "Ti": 0.01}, "lowest_empty_state_shares": {"Si": 0.01, "O": 0.2, "Hf": 0.04, "Mg": 0.0, "Ti": 0.76}, "threshold_shift_V": -0.081, "largest_force_left_eV_per_angstrom": 0.078, "dopants": {"Mg": {"effective_coordination_number": 3.77, "oxygen_bond_angstrom": 1.991, "share_of_its_oxygens_on_Si": 0.71, "share_of_its_oxygens_on_Hf": 0.14}, "Ti": {"effective_coordination_number": 4.2, "oxygen_bond_angstrom": 1.849, "share_of_its_oxygens_on_Si": 0.27, "share_of_its_oxygens_on_Hf": 0.59}}, "Si_O_Si_bridges": 42, "oxygens_on_one_Si": 12, "O_O_bonds": 0}, "structure_from_the_learned_potentials": {"cell_angstrom": [10.5, 10.5, 29.0], "elements": "Si O O O O O O Si O Si O O Si O Si Si O O O O O O O Si O Si Si Si O Si O O Si O Si O O O Si Si O O O O O O Si Si O O O O O O Si Si O O O O O Si Si O O O O Si O Si O Si O Hf Hf O Hf Hf Hf O O Hf Hf O O Hf Hf O Hf O O O O O O O Hf O Hf Hf O O O Hf O O O O O O Hf O O Hf O O O Hf O O O Hf O O O Hf O Hf O O O O O O O Hf Hf O Hf Hf O O O O O Mg O O O O Ti O O Ti O Ti O Ti Ti O Mg Ti O O O O", "tags": "0001010101010001011001101010100111000001011010011110001100101100101111101222212122212212112121222111122122112211111112222221122111212121122121111111111111111111111111", "positions_angstrom": [[4.192, 7.309, 6.399], [10.113, 2.678, 7.075], [5.676, 0.878, 5.277], [4.021, 3.607, 13.517], [7.445, 2.252, 6.782], [3.838, 8.332, 12.016], [2.158, 2.069, 6.554], [5.438, 8.629, 11.833], [2.629, 6.923, 6.172], [3.326, 4.969, 14.086], [1.363, 6.406, 8.5], [1.976, 6.724, 11.001], [7.486, 5.762, 8.733], [6.693, 7.176, 8.62], [5.198, 10.013, 6.096], [8.236, 0.337, 9.897], [8.448, 8.192, 6.532], [7.771, 5.195, 10.204], [0.864, 9.653, 12.541], [10.499, 6.681, 6.132], [5.989, 3.708, 5.409], [2.855, 2.952, 10.982], [0.767, 8.823, 9.984], [3.377, 1.341, 7.349], [5.968, 9.958, 12.57], [1.363, 6.176, 6.872], [6.158, 0.977, 12.023], [5.959, 2.256, 6.159], [6.225, 7.379, 12.515], [1.162, 3.162, 7.235], [6.44, 9.789, 7.117], [8.538, 5.776, 12.613], [0.86, 7.141, 9.917], [9.336, 10.462, 11.042], [8.837, 1.728, 7.38], [5.156, 6.067, 6.04], [8.263, 9.516, 8.936], [6.666, 4.734, 7.779], [5.213, 7.354, 9.237], [8.231, 1.817, 14.056], [4.788, 8.552, 5.493], [5.462, 4.954, 17.723], [4.473, 6.341, 10.289], [4.737, 2.256, 7.259], [6.822, 0.775, 10.552], [1.644, 3.34, 8.791], [6.424, 5.077, 6.185], [8.436, 9.477, 15.199], [4.653, 1.562, 12.08], [3.656, 5.682, 15.544], [9.988, 3.994, 11.269], [8.926, 6.031, 8.05], [8.643, 1.626, 8.987], [3.774, 10.405, 6.765], [3.398, 2.504, 12.488], [9.137, 5.312, 11.152], [4.245, 7.67, 7.997], [7.83, 5.786, 5.685], [5.556, 8.657, 10.207], [1.404, 4.589, 6.549], [1.017, 1.119, 10.632], [0.424, 10.053, 11.027], [8.938, 6.659, 6.539], [8.978, 0.225, 6.767], [10.465, 4.747, 17.728], [2.813, 1.052, 8.846], [3.627, 5.961, 12.866], [2.088, 2.127, 9.816], [1.754, 4.704, 14.368], [3.471, 6.811, 11.531], [9.969, 6.575, 10.494], [8.029, 9.513, 7.325], [9.766, 9.667, 18.253], [9.618, 1.492, 23.296], [4.37, 9.325, 22.195], [0.871, 7.886, 23.72], [6.119, 1.49, 23.297], [1.043, 2.967, 18.262], [9.618, 6.741, 23.295], [4.388, 9.665, 20.126], [2.62, 8.208, 21.903], [7.868, 9.328, 22.198], [2.62, 6.738, 23.292], [2.656, 4.302, 18.051], [0.866, 5.445, 23.662], [0.869, 4.074, 22.194], [9.693, 5.695, 19.491], [7.864, 5.448, 23.669], [2.777, 0.394, 19.592], [9.529, 2.189, 18.289], [7.87, 2.64, 23.722], [7.914, 4.19, 17.331], [6.119, 2.96, 21.907], [4.161, 6.813, 19.252], [7.87, 7.889, 23.723], [4.368, 7.886, 23.721], [7.868, 4.078, 22.197], [5.012, 3.032, 16.193], [1.21, 5.832, 15.918], [5.94, 0.471, 19.593], [2.724, 1.755, 17.831], [2.619, 2.958, 21.902], [4.367, 2.637, 23.721], [4.327, 6.846, 17.119], [7.864, 0.199, 23.671], [9.607, 0.239, 21.712], [2.211, 10.471, 15.197], [2.179, 6.843, 17.59], [0.872, 2.636, 23.72], [2.615, 0.234, 21.71], [2.56, 5.623, 19.599], [7.904, 6.725, 19.733], [0.958, 9.553, 20.122], [4.346, 3.049, 18.215], [1.0, 1.539, 19.743], [7.167, 1.96, 12.83], [6.27, 2.246, 18.365], [0.87, 9.324, 22.194], [9.618, 8.213, 21.907], [6.114, 0.238, 21.711], [0.866, 0.196, 23.664], [4.369, 4.076, 22.194], [2.616, 5.484, 21.71], [7.587, 9.523, 19.863], [7.847, 0.359, 14.622], [6.119, 6.738, 23.296], [6.113, 5.487, 21.709], [6.018, 5.89, 19.521], [0.84, 4.258, 20.033], [6.184, 7.362, 17.956], [4.37, 0.195, 23.666], [10.07, 9.748, 15.193], [6.12, 8.211, 21.908], [7.885, 1.471, 20.056], [9.607, 5.488, 21.71], [9.718, 0.555, 19.654], [7.983, 8.307, 18.305], [9.619, 2.962, 21.907], [2.619, 1.489, 23.294], [0.83, 8.341, 18.498], [4.369, 5.444, 23.665], [4.17, 8.538, 16.126], [7.913, 4.288, 20.013], [0.88, 6.843, 19.889], [4.304, 1.734, 19.871], [1.068, 1.671, 14.791], [2.375, 9.599, 17.963], [7.72, 9.244, 16.598], [4.908, 0.115, 17.742], [1.254, 7.569, 15.001], [7.887, 2.876, 18.856], [9.827, 5.315, 15.323], [0.507, 2.815, 16.237], [3.578, 10.121, 16.663], [9.695, 7.175, 17.978], [7.395, 6.638, 13.676], [6.508, 5.525, 14.928], [6.404, 4.108, 16.093], [1.087, 9.248, 14.362], [9.808, 1.951, 13.725], [0.317, 2.584, 12.173], [9.434, 3.865, 16.202], [7.919, 2.996, 15.181], [4.407, 4.384, 20.019], [2.018, 2.002, 13.144], [8.201, 8.131, 14.318]]}, "structure_after_r2SCAN": {"cell_angstrom": [10.5, 10.5, 29.0], "elements": "Si O O O O O O Si O Si O O Si O Si Si O O O O O O O Si O Si Si Si O Si O O Si O Si O O O Si Si O O O O O O Si Si O O O O O O Si Si O O O O O Si Si O O O O Si O Si O Si O Hf Hf O Hf Hf Hf O O Hf Hf O O Hf Hf O Hf O O O O O O O Hf O Hf Hf O O O Hf O O O O O O Hf O O Hf O O O Hf O O O Hf O O O Hf O Hf O O O O O O O Hf Hf O Hf Hf O O O O O Mg O O O O Ti O O Ti O Ti O Ti Ti O Mg Ti O O O O", "tags": "0001010101010001011001101010100111000001011010011110001100101100101111101222212122212212112121222111122122112211111112222221122111212121122121111111111111111111111111", "positions_angstrom": [[4.192, 7.309, 6.399], [10.113, 2.678, 7.075], [5.676, 0.878, 5.277], [4.091, 3.316, 13.436], [7.445, 2.252, 6.782], [3.917, 8.118, 12.149], [2.158, 2.069, 6.554], [5.485, 8.477, 11.868], [2.629, 6.923, 6.172], [3.38, 4.693, 13.902], [1.363, 6.406, 8.5], [1.991, 6.782, 10.989], [7.486, 5.762, 8.733], [6.693, 7.176, 8.62], [5.198, 10.013, 6.096], [8.242, 0.326, 9.885], [8.448, 8.192, 6.532], [7.802, 5.153, 10.177], [0.931, 9.53, 12.398], [10.499, 6.681, 6.132], [5.989, 3.708, 5.409], [2.795, 2.878, 11.002], [0.719, 8.808, 9.872], [3.377, 1.341, 7.349], [6.012, 9.816, 12.583], [1.363, 6.176, 6.872], [6.114, 0.811, 11.955], [5.959, 2.256, 6.159], [6.349, 7.228, 12.438], [1.162, 3.162, 7.235], [6.44, 9.789, 7.117], [8.622, 5.545, 12.568], [0.86, 7.14, 9.896], [9.322, 10.424, 11.038], [8.837, 1.728, 7.38], [5.156, 6.067, 6.04], [8.263, 9.516, 8.936], [6.666, 4.734, 7.779], [5.213, 7.354, 9.237], [8.249, 1.627, 13.878], [4.788, 8.552, 5.493], [5.626, 4.644, 17.505], [4.485, 6.28, 10.22], [4.737, 2.256, 7.259], [6.793, 0.673, 10.497], [1.644, 3.34, 8.791], [6.424, 5.077, 6.185], [8.655, 9.3, 14.971], [4.579, 1.295, 11.927], [3.718, 5.379, 15.351], [10.084, 3.916, 11.098], [8.926, 6.031, 8.05], [8.643, 1.626, 8.987], [3.774, 10.405, 6.765], [3.385, 2.257, 12.429], [9.201, 5.217, 11.064], [4.245, 7.67, 7.997], [7.83, 5.786, 5.685], [5.506, 8.619, 10.246], [1.404, 4.589, 6.549], [0.976, 1.076, 10.556], [0.408, 10.021, 10.943], [8.938, 6.659, 6.539], [8.978, 0.225, 6.767], [10.688, 4.403, 17.464], [2.813, 1.052, 8.846], [3.684, 5.64, 12.656], [2.049, 2.103, 9.792], [1.792, 4.479, 14.116], [3.498, 6.68, 11.479], [9.992, 6.547, 10.504], [8.029, 9.513, 7.325], [9.977, 9.305, 17.982], [9.804, 1.121, 23.024], [4.556, 8.954, 21.923], [1.057, 7.515, 23.447], [6.305, 1.119, 23.024], [1.234, 2.589, 17.985], [9.804, 6.37, 23.023], [4.58, 9.309, 19.85], [2.806, 7.838, 21.63], [8.054, 8.957, 21.926], [2.806, 6.367, 23.02], [2.837, 3.931, 17.802], [1.052, 5.074, 23.39], [1.055, 3.704, 21.921], [9.884, 5.333, 19.23], [8.05, 5.077, 23.396], [2.966, 0.034, 19.319], [9.688, 1.829, 18.037], [8.056, 2.269, 23.45], [8.095, 3.927, 17.162], [6.305, 2.59, 21.635], [4.35, 6.468, 19.019], [8.056, 7.518, 23.451], [4.554, 7.515, 23.449], [8.054, 3.707, 21.924], [5.206, 2.764, 15.962], [1.318, 5.526, 15.746], [6.127, 0.12, 19.329], [2.918, 1.392, 17.557], [2.805, 2.587, 21.629], [4.553, 2.266, 23.449], [4.525, 6.522, 16.888], [8.05, -0.172, 23.399], [9.793, -0.132, 21.439], [2.386, 10.092, 14.939], [2.377, 6.49, 17.381], [1.058, 2.266, 23.448], [2.801, -0.137, 21.438], [2.748, 5.258, 19.339], [8.115, 6.38, 19.473], [1.151, 9.188, 19.854], [4.53, 2.7, 17.948], [1.176, 1.164, 19.456], [7.077, 1.821, 12.776], [6.461, 1.887, 18.105], [1.056, 8.954, 21.922], [9.804, 7.842, 21.635], [6.3, -0.133, 21.439], [1.052, -0.175, 23.392], [4.555, 3.705, 21.922], [2.802, 5.113, 21.437], [7.813, 9.179, 19.58], [7.962, 0.159, 14.468], [6.305, 6.367, 23.023], [6.299, 5.116, 21.437], [6.212, 5.565, 19.286], [1.018, 3.888, 19.761], [6.378, 7.042, 17.723], [4.556, -0.176, 23.394], [10.279, 9.691, 14.98], [6.306, 7.84, 21.635], [8.061, 1.126, 19.832], [9.793, 5.117, 21.438], [9.884, 0.189, 19.383], [8.199, 7.944, 18.03], [9.805, 2.591, 21.635], [2.805, 1.118, 23.022], [1.034, 7.98, 18.247], [4.555, 5.073, 23.393], [4.378, 8.193, 15.861], [8.095, 3.939, 19.772], [1.057, 6.477, 19.638], [4.49, 1.376, 19.601], [0.952, 1.155, 14.592], [2.582, 9.233, 17.695], [7.943, 8.933, 16.345], [5.097, -0.216, 17.468], [1.292, 7.298, 14.882], [8.062, 2.518, 18.626], [9.935, 5.001, 15.12], [0.63, 2.444, 15.997], [3.777, 9.774, 16.392], [9.908, 6.803, 17.695], [7.538, 6.496, 13.585], [6.639, 5.427, 14.866], [6.57, 3.884, 15.905], [1.244, 8.938, 14.146], [9.801, 1.806, 13.508], [0.433, 2.632, 12.164], [9.58, 3.548, 15.993], [7.996, 2.776, 15.03], [4.595, 4.031, 19.759], [2.028, 1.739, 13.093], [8.501, 7.987, 14.029]]}, "run_times": ["melt and quench of 2 cells with the learned potential PET-MAD, 64 runs (166 atoms): 2,293 to 5,733 s each on 4 vCPUs (AMD EPYC, Intel Xeon).", "r²SCAN relaxation, 127 runs (166 atoms): 90 to 1,188 s each on 16 vCPUs (AMD EPYC, Intel Xeon).", "HSE06 single point, 4 runs (166 atoms): 429 to 590 s each on 16 vCPUs (AMD EPYC)."]}